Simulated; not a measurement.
{"formula": "Mg3Pt2Zn4", "space_group": "P-3m1", "property": "electric field gradients and quadrupole couplings", "method": {"name": "r²SCAN", "program": "dft", "known_error": "These runs use's own PAW data, which differ from the ground state's."}, "notes": ["The gradients are for atoms at rest. Vzz is the tensor's principal value of largest size. A coupling is the size of eQVzz/h, for the isotope's tabulated quadrupole moment Q (Stone, IAEA, INDC(NDS)-0833, 2021). A site's number counts its element's sites in the structure's order.", "Spin–orbit coupling is left out, which can move the gradients at and beside Pt. In our tests it moved some heavy elements' by next to nothing, and Bi's in Bi₂Se₃ by over half.", "We haven't compared a gradient at Pt with measurement, so the known error doesn't cover it."], "caution": "Some of these results are doubtful; see the notes after them.", "values": {"sites": {"Mg1": {"Vzz_1e21_V_per_m2": 0.24, "asymmetry": 0.0, "isotope": "25Mg", "quadrupole_coupling_size_MHz": 1.14, "highest_NQR_line_MHz": 0.342}, "Mg2": {"Vzz_1e21_V_per_m2": -0.72, "asymmetry": 0.0, "isotope": "25Mg", "quadrupole_coupling_size_MHz": 3.48, "highest_NQR_line_MHz": 1.04}, "Pt": {"Vzz_1e21_V_per_m2": -1.09, "asymmetry": 0.0, "Vzz_axis": "along c (along its bonds to Mg and Zn)"}, "Zn1": {"Vzz_1e21_V_per_m2": 3.86, "asymmetry": 0.0, "isotope": "67Zn", "quadrupole_coupling_size_MHz": 11.4, "highest_NQR_line_MHz": 3.42}, "Zn2": {"Vzz_1e21_V_per_m2": -1.23, "asymmetry": 0.0, "isotope": "67Zn", "quadrupole_coupling_size_MHz": 3.62, "highest_NQR_line_MHz": 1.08}}}, "structure": {"cell": {"a": 4.407, "c": 8.121}, "sites": [["Mg", "1a", 0, 0, 0], ["Mg", "2d", "1/3", "2/3", 0.4244], ["Pt", "2d", "1/3", "2/3", 0.7714], ["Zn", "2c", 0, 0, 0.3301], ["Zn", "2d", "1/3", "2/3", 0.0998]], "relaxed_in": "r²SCAN", "starting_structure": "a calculated one from the Alexandria database"}, "ground_state": {"method": "r²SCAN", "program": "dft", "energy_above_hull_meV_per_atom": 103, "magnetic_order": "none"}, "notes_on_the_results": {"notes": ["At Pt, a coarser mesh of k-points changes the gradient by 13%.", "By Löwdin's projections in the DFT code, Pt's d orbitals hold 9.39 electrons, and dxy + dx²−y² − (dxz + dyz)/2 − dz² is 0.00, with z along the axis of Vzz. These counts move charge from anions to cations, so they compare only between sites with like neighbours, and to about 0.03 electron. A positive imbalance makes Vzz more positive, but uneven p orbitals, which aren't counted, often outweigh it.", "The gradient at Pt is what is left of large parts that cancel.", "At Mg1, Mg2, Zn1 and Zn2, a coarser mesh of k-points may change the gradient by up to a quarter, or by 0.04 × 10²¹ V/m² where it is small."]}, "run_times": {"this_property": ["r²SCAN single point with electric field gradients (9 atoms, 3,630 k-points): 65 s on 4 vCPUs (Intel Xeon).", "r²SCAN single point with electric field gradients on a coarser k-mesh as a check (9 atoms, 1,800 k-points): 45 s on 4 vCPUs (Intel Xeon).", "r²SCAN single point (9 atoms, 726 k-points): 30 s on 4 vCPUs (Intel Xeon).", "Together these used 9.3 vCPU-minutes."]}}